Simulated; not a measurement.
{"formula": "Ca4RhIn", "space_group": "C2/c", "property": "relaxed structure and formation energy", "method": {"name": "r²SCAN", "program": "dft", "known_error": "On alloys and other crystals with few anions or none in our tests, it missed measured formation enthalpies by 0.05 eV per atom and volumes by 1.5% on average. Its competing phases and elements may have used any of our builds. Put on one zero, their energies agreed within 0.13 meV per atom in nine of ten, but about one magnetic run in fifty ended in another state."}, "notes": ["A learned potential took the relaxation's first steps, and DFT finished it. No distortion of lower symmetry was looked for, except any that an order of spins or orbitals brings, so the crystal may be unstable against one.", "The hull is built from a list of measured and predicted phases of these elements, in the same method. Most of those were relaxed by a learned potential and then loosely by DFT, which in a few left the potential's cell as it was.", "In our tests the cohesive energies of 22 transition metals missed by 0.4 eV per atom on average, and a compound carries its elements' errors in proportion.", "The states at the Fermi level are averaged over about 0.1 eV.", "A label such as Ca1 counts that element's sites, in the structure's order.", "The formation energy is relative to fcc Ca, fcc Rh and tetragonal In.", "Our list of phases has no other structure of this formula, so none was compared."], "caution": "Some of these results are doubtful; see the notes after them.", "structure": {"cell": {"a": 9.036, "b": 13.647, "c": 6.143, "beta": 109.87}, "sites": [["Ca", "8f", 0.1112, 0.1656, 0.0564], ["Ca", "8f", 0.2133, 0.4271, 0.3616], ["Rh", "4e", 0, 0.0016, 0.25], ["In", "4e", 0, 0.633, 0.25]], "relaxed_in": "r²SCAN", "before_relaxation": {"source": "a calculated one from the Alexandria database", "space_group": "C2/c", "cell": {"a": 9.11, "b": 13.698, "c": 6.172, "beta": 110.67}, "sites": [["Ca", "8f", 0.1114, 0.1667, 0.0591], ["Ca", "8f", 0.215, 0.4267, 0.3554], ["Rh", "4e", 0, 0.0015, 0.25], ["In", "4e", 0, 0.6314, 0.25]]}}, "values": {"formation_energy_eV_per_atom": -0.421, "energy_above_hull_meV_per_atom": 0, "cohesive_energy_eV_per_atom": 3.12, "band_gap_eV": 0.0, "states_at_fermi_level_per_eV_per_atom": 0.41, "unenhanced_sommerfeld_coefficient_mJ_per_K2_per_mol_of_atoms": 0.96, "density_g_per_cm3": 3.52, "volume_Å3_per_atom": 29.69, "magnetic_order": "none", "dimensions_of_bonding": 3, "is_polar": false, "nearest_neighbours_Å": {"Ca–Rh": 2.87, "Ca–In": 3.29}, "neighbours": {"Ca1": "2 Rh at 2.87 and 2.91 Å (64° apart), 2 In at 3.29 and 3.33 Å and 7 Ca at 3.58 to 3.67 Å", "Ca2": "2 Rh at 3.02 and 3.07 Å, 3 In (1 at 3.34, 1 at 3.63 and 1 at 3.69 Å) and 7 Ca at 3.58 to 3.67 Å", "Rh": "8 Ca at 2.87 to 3.07 Å and 2 Rh at 3.07 Å", "In": "10 Ca at 3.29 to 3.69 Å"}, "lowest_mixture_of_other_formulas": [{"formula": "Ca8In3", "space_group": "P-1", "share_of_atoms": 0.485, "formation_energy_eV_per_atom": -0.423, "structure_is_from": "the Materials Project"}, {"formula": "Ca5Rh2", "space_group": "C2/c", "share_of_atoms": 0.343, "formation_energy_eV_per_atom": -0.333, "structure_is_from": "Alexandria"}, {"formula": "Ca2Rh2In", "space_group": "Immm", "share_of_atoms": 0.172, "formation_energy_eV_per_atom": -0.573, "structure_is_from": "OQMD"}], "energy_above_that_mixture_meV_per_atom": -3}, "notes_on_the_results": {"notes": ["In a separate calculation of its elastic constants at 0 K, a strain lowered the structure's energy, so it came out mechanically unstable. These values are for it undistorted.", "The relaxed crystal is itself among the listed phases, one from Alexandria.", "No moments survive from a start with parallel spins."]}, "run_times": {"relaxation_and_ground_state": ["The learned potential PET-MAD, first guess at the structure, which DFT may not use (12 atoms): 16 s on 4 vCPUs (AMD EPYC).", "r²SCAN single point, 2 runs (12 atoms): 14 s (96 k-points, light settings) and 30 s (24 k-points, spin-polarised) on 4 vCPUs (AMD EPYC).", "r²SCAN single point, 2 runs (12 atoms): 11 s (96 k-points, spin-polarised, light settings) and 19 s (288 k-points) on 16 vCPUs (AMD EPYC).", "r²SCAN relaxation (12 atoms, 135 k-points, 5 steps): 17 s on 16 vCPUs (AMD EPYC).", "r²SCAN single point with band energies (12 atoms, 135 k-points, bands at 188 k-points): 17 s on 16 vCPUs (AMD EPYC).", "Together these used 21 vCPU-minutes."]}}